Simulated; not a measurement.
{"formula": "Li3AsO4", "space_group": "Pmn2_1", "property": "orbital make-up of the electronic states", "method": {"name": "r²SCAN, with Löwdin's projections of the states", "program": "our DFT code", "known_error": "In our tests on 61 crystals, our DFT code and VASP agreed within 0.05 eV on a centre and 1 point on a share nine times in ten, but another choice of orbitals often changes a share by 10 to 60% of itself, and typically moves a centre by 0.1 eV, or by 0.3 for an early metal's d and 0.7 for a metal's p."}, "notes": ["Our DFT code projects the states on free atoms' orbitals, made orthogonal by Löwdin's method, and our own script averages over energy, so counts and shares are approximate.", "A shell's centre is the mean energy of the middle 80% of its filled states, over all its element's atoms, and its marks are the means around their 10% and 90% points. Its count includes its share of the bonds, so a formally empty shell has one too.", "What a shell has below the lowest energy that is counted, as in the 2s bands of N, O and F, is left out, so its count can be short.", "Energies are from the valence-band top, and states are counted down to −12 eV, or −17 for As 4s. A shell may have gaps between its marks, so its centre is a mean and needn't be a level. Weight in a distant band can pull a mark far out, and the centre too.", "The shares of the highest filled and the lowest empty state are means over any states that are degenerate with them. Those within 0.3 eV can differ, since a flatter band nearby can outweigh that state.", "The remaining notes are on the crystal's structure and ground state.", "The gap in r²SCAN is typically 20 to 30% too narrow, by our tests."], "caution": "Some of these results are doubtful; see the notes after them.", "structure": {"cell": {"a": 6.25, "b": 5.366, "c": 4.943}, "sites": [["Li", "2a", 0, 0.1655, 0], ["Li", "4b", 0.2478, 0.331, 0.4999], ["As", "2a", 0, 0.8296, 0.4924], ["O", "2a", 0, 0.1285, 0.602], ["O", "2a", 0, 0.8245, 0.1498], ["O", "4b", 0.2219, 0.6804, 0.6047]], "relaxed_in": "r²SCAN", "starting_structure": "a calculated one from the Materials Project"}, "values": {"filled_shells": {"As 4s": {"electrons_per_atom": 0.5, "centre_eV": -7.39, "lower_mark_eV": -7.5, "upper_mark_eV": -7.3}, "As 4p": {"electrons_per_atom": 1.2, "centre_eV": -3.91, "lower_mark_eV": -4.3, "upper_mark_eV": -3.1}, "O 2p": {"electrons_per_atom": 5.1, "centre_eV": -1.6, "lower_mark_eV": -4.5, "upper_mark_eV": -0.2}}, "shares_within_0.3_eV_of_the_valence_band_top_percent": {"O 2p": 98, "the rest": 2}, "shares_within_0.3_eV_of_the_conduction_band_bottom_percent": {"O 2p": 20, "As 4s": 13, "the rest": 66}, "shares_of_the_highest_filled_state_percent": {"O 2p": 99, "the rest": 1}, "shares_of_the_lowest_empty_state_percent": {"O 2p": 17, "As 4s": 12, "the rest": 70}}, "ground_state": {"method": "r²SCAN", "program": "our DFT code", "energy_above_hull_meV_per_atom": 0, "magnetic_order": "none"}, "notes_on_the_results": {"notes": ["The rest of the states lies in shells that aren't named, such as most elements' outer s, or in no orbital, as between the atoms. At the conduction-band bottom it is so large that the named shells are a poor description. Most metals' empty p shells aren't projected on, so their neighbours' counts and shares take in part of that weight."]}, "run_times": {"this_property": ["Our DFT code, r²SCAN single point with density of states (16 atoms, 100 k-points, 1,089-point k-mesh for the density of states): 17 s on 16 vCPUs (AMD EPYC)."]}}